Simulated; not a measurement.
{"formula": "FeTcF6", "space_group": "P-1", "property": "relaxed structure and formation energy", "method": {"name": "r²SCAN+U (U = 2.5 eV on Fe)", "program": "dft", "known_error": "On oxides and halides with a U in our tests, it missed measured formation enthalpies by 0.03 eV per atom and volumes by 1% on average. Its competing phases and elements may have used any of our builds. Put on one zero, their energies agreed within 0.13 meV per atom in nine of ten, but about one magnetic run in fifty ended in another state."}, "notes": ["A learned potential took the relaxation's first steps, and DFT finished it. No distortion of lower symmetry was looked for, except any that an order of spins or orbitals brings, so the crystal may be unstable against one.", "The hull is built from a list of measured and predicted phases of these elements, in the same method. Most of those were relaxed by a learned potential and then loosely by DFT, which in a few left the potential's cell as it was.", "The energies of the metals with a U, and of O₂, F₂ and Cl₂, each have a shift that is fitted to measured formation enthalpies.", "In our tests on fluorides of Cr and Co, the method favoured the metal's higher valence by about 0.2 eV per metal atom, which bears on the energy above the hull.", "The density takes Tc's mass number as 98.", "A label such as F1 counts that element's sites, in the structure's order.", "The formation energy is relative to Fe's fitted energy, hcp Tc and F₂'s fitted energy.", "Technetium has no stable isotope, so this crystal is radioactive.", "r²SCAN+U can choose the wrong magnetic order, or give one to a crystal that really has none.", "With a U, an order of the d orbitals can distort a crystal far more than it really does."], "caution": "Some of these results are doubtful; see the notes after them.", "structure": {"cell": {"a": 5.028, "b": 5.075, "c": 5.522, "alpha": 63.56, "beta": 63.07, "gamma": 60.92}, "sites": [["Fe", "1a", 0, 0, 0], ["Tc", "1h", 0.5, 0.5, 0.5], ["F", "2i", 0.1212, 0.392, 0.7459], ["F", "2i", 0.2533, 0.8706, 0.2648], ["F", "2i", 0.4009, 0.7428, 0.7389]], "relaxed_in": "r²SCAN+U (U = 2.5 eV on Fe)", "before_relaxation": {"source": "a calculated one, made by putting other elements into a structure from the Materials Project or the Crystallography Open Database and relaxing it with the learned potential PET-OMat", "space_group": "R-3", "cell": {"a": 5.293, "c": 14.226}, "sites": [["Fe", "3a", 0, 0, 0], ["Tc", "3b", 0, 0, 0.5], ["F", "18f", 0.0114, 0.3927, 0.2469]]}}, "values": {"formation_energy_eV_per_atom": -2.519, "energy_above_hull_meV_per_atom": 0, "band_gap_eV": 1.51, "gap_is_direct": false, "least_direct_gap_eV": 2.44, "density_g_per_cm3": 4.23, "volume_Å3_per_atom": 13.14, "magnetic_order": "ferrimagnetic", "kind_of_order_is_decided_in_this_method": true, "net_moment_μB_per_formula_unit": 1.0, "dimensions_of_bonding": 3, "is_polar": false, "nearest_neighbours_Å": {"Tc–F": 1.94, "Fe–F": 2.05}, "neighbours": {"Fe": "6 F (4 at 2.05 and 2 at 2.08 Å) [FeF₆ octahedron, angles 87 to 93°]", "Tc": "6 F at 1.94 Å [TcF₆ octahedron]", "F1": "1 Tc at 1.94 Å and 1 Fe at 2.05 Å (Tc–F–Fe 139°)", "F2": "1 Tc at 1.94 Å and 1 Fe at 2.05 Å (Tc–F–Fe 141°)", "F3": "1 Tc at 1.94 Å and 1 Fe at 2.08 Å (Tc–F–Fe 138°)"}, "shortest_distances_of_other_pairs_Å": {"Fe–Tc": 3.75}, "lowest_mixture_of_other_formulas": [{"formula": "TcF4", "space_group": "Fdd2", "share_of_atoms": 0.625, "formation_energy_eV_per_atom": -2.393, "structure_is_from": "our own calculations"}, {"formula": "FeF2", "space_group": "P4_2/mnm", "share_of_atoms": 0.375, "formation_energy_eV_per_atom": -2.537, "structure_is_from": "the Materials Project"}], "energy_above_that_mixture_meV_per_atom": -72}, "notes_on_the_results": {"notes": ["The crystal's relaxation began in space group R-3 with 8 atoms in the primitive cell, and didn't keep that symmetry.", "Through its 6 F, Fe shares corners with 6 Tc. Through its 6 F, Tc shares corners with 6 Fe.", "No other structure of this formula was found to lie lower.", "Occupations of the d shells' natural orbitals, out of 1 for each spin, with U = 2.5 eV on Fe: Fe, majority 1.00 × 3, 0.99 × 2 and minority 0.99, 0.08, 0.07, 0.03, 0.02.", "The electrons with a U may settle in several states, and this is the lowest that a search found in this cell. The orbitals with a U have less symmetry than the starting structure, and the atoms were free to follow.", "The band gap runs from the top of the valence bands at a point near k = (−0.1, 0.14, 0.32) in the minority spin to the bottom of the conduction bands at the zone-boundary point k = (0.5, 0, 0) in the other. The least direct gap within one spin lies at a point near k = (0, 0.33, 0.33). Here k is in the reciprocal axes of the conventional cell.", "The crystal has moments on Tc, which has no U, and in our tests on such compounds the gap in r²SCAN+U was typically a third of HSE06's."]}, "run_times": {"relaxation_and_ground_state": ["r²SCAN+U single point (8 atoms, 98 k-points, spin-polarised): 7 s on 4 vCPUs (AMD EPYC 9R45).", "r²SCAN+U search for the lowest filling of the orbitals, 3 runs (8 atoms, 3×3×3 k-mesh, spin-polarised, light settings): 8 s to 4.2 min each on 4 vCPUs, summing to 8.2 min.", "r²SCAN+U single point, 5 runs (8 atoms, spin-polarised): from 6 s (48 k-points, light settings) to 40 s (100 k-points) on 4 vCPUs, summing to 94 s.", "r²SCAN+U single point (8 atoms, 100 k-points, spin-polarised): 7 s on 16 vCPUs (AMD EPYC).", "r²SCAN+U relaxation, 3 runs (8 atoms, spin-polarised): from 40 s (98 k-points, 7 steps) to 91 s (100 k-points, 12 steps) on 4 vCPUs (Intel Xeon), summing to 3.1 min.", "r²SCAN+U relaxation (8 atoms, 392 k-points, spin-polarised, 2 steps): 26 s on 16 vCPUs (AMD EPYC).", "r²SCAN+U relaxation (8 atoms, 392 k-points, spin-polarised, 8 steps): 7 s on one H100 GPU.", "r²SCAN+U single point, 19 runs (light settings): from 10 s (8 atoms, 100 k-points) to 35 s (16 atoms, 40 k-points, spin-polarised) on 4 vCPUs (Intel Xeon), summing to 6.7 min.", "r²SCAN+U single point with band energies, 2 runs (8 atoms, 392 k-points, spin-polarised): 9 s (bands at 51 k-points) and 22 s (bands at 264 k-points) on 16 vCPUs (AMD EPYC).", "Together these used 96 vCPU-minutes and 7 s of an H100."]}}